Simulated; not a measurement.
{"formula": "Ca5Ge2N6", "space_group": "C2/m", "property": "spin–orbit splittings at the band edges", "method": {"name": "r²SCAN with spin–orbit coupling", "program": "dft", "known_error": "In our tests on 11 semiconductors with no atom heavier than tellurium, r²SCAN's split-off energies were typically 5% under the measured ones (in Carrier and Wei, arXiv:cond-mat/0403409), while its gaps are usually too narrow, and its spin splittings have had only one test against measurement (Sakano et al., arXiv:1205.3005)."}, "notes": ["The bands, and so the gap, were made self-consistent with spin–orbit coupling, with no atom moved.", "The crystal has an inversion, which with time reversal keeps every level twofold, so no band's spins are split.", "Coordinates of k are in the reciprocal axes of the conventional cell.", "The remaining notes are on the crystal's structure and ground state.", "The gap in r²SCAN is typically 20 to 30% too narrow, by our tests."], "caution": "The crystal's structure or ground state is in some doubt; see the notes after the results.", "values": {"r²SCAN_gap_without_the_coupling_eV": 2.73, "r²SCAN_gap_with_the_coupling_eV": 2.73, "valence_top_at": "near k = (0.28, 1, −0.25)", "conduction_bottom_at": "Γ", "valence_spin_splitting_meV": 0, "valence_spin_splitting_coefficient_α_eV_Å": 0, "conduction_spin_splitting_meV": 0, "conduction_spin_splitting_coefficient_α_eV_Å": 0}, "structure": {"cell": {"a": 6.337, "b": 10.25, "c": 12.065, "beta": 97.84}, "sites": [["Ca", "4g", 0, 0.1917, 0], ["Ca", "4h", 0, 0.2504, 0.5], ["Ca", "4i", 0.0896, 0, 0.7086], ["Ca", "8j", 0.0562, 0.3251, 0.7608], ["Ge", "4i", 0.3108, 0, 0.4323], ["Ge", "4i", 0.3424, 0, 0.9243], ["N", "4i", 0.3488, 0, 0.0826], ["N", "4i", 0.3923, 0, 0.5936], ["N", "8j", 0.1854, 0.1507, 0.3714], ["N", "8j", 0.2362, 0.1537, 0.86]], "relaxed_in": "r²SCAN", "starting_structure": "a guess, made by putting other elements into another crystal's structure, and relaxing or resizing it with learned potentials"}, "ground_state": {"method": "r²SCAN", "program": "dft", "energy_above_hull_meV_per_atom": 0, "magnetic_order": "none"}, "notes_on_the_results": {"notes": ["Without the coupling, neither edge is a threefold level that lies clear of the other bands, so no split-off energy is given.", "The remaining notes are on the crystal's structure and ground state.", "Learned potentials relaxed some other structures of this formula and put them higher, and DFT didn't calculate them, so one may still be lower."]}, "run_times": {"this_property": ["r²SCAN+SOC single point with band energies (26 atoms, 32 k-points, with a search for the band edges over many further k-points): 30 s on 16 vCPUs (AMD EPYC)."]}}